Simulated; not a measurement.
{"formula": "AgCSO3F3", "space_group": "R-3", "property": "one free layer's structure and bands, and the energy to peel it off the crystal", "method": {"name": "r²SCAN+rVV10, with HSE06 for the gap that is marked so", "program": "dft", "known_error": "In our tests its exfoliation energies lay within the wide scatter of measurements for three crystals and 35% under the one measurement for a fourth, the gaps of 11 monolayers were on average a fifth narrower than tunnelling spectra give on a substrate (which itself narrows them), and the ionisation energies of three dichalcogenides were within 0.15 eV of the usual values on a substrate, so that with the narrow gaps their affinities came out 0.4 to 0.6 eV too large, while wide-gap BN's ionisation energy was 1.5 eV too small. Those tests were all without HSE06."}, "notes": ["The layer's values leave out spin–orbit coupling.", "The shortest contact between the crystal's layers is F–F.", "The layer was relaxed with about 14 Å of vacuum between its images, keeping its symmetry, and wasn't tested for distortions or unstable vibrations. Its cell is converged to about 0.3% by its stress, with any steps made between relaxations in fixed cells.", "The space group and the ground state are the bulk crystal's, as are the sizes of the errors in the later notes, though their warnings about the method hold for the layer too.", "The remaining notes are on the crystal's structure and ground state.", "r²SCAN+rVV10 puts Cu's and Ag's filled d levels too high, so such a compound's gap is typically 0.8 to 1.5 eV too narrow, and can close."], "caution": "Some of these results are doubtful; see the notes after them.", "structure": {"free_layer": {"layer_group_in_its_standard_setting": "p-31m", "cell": {"a": 5.157, "b": 5.157, "gamma": 120.0}, "columns": ["element", "x", "y", "height_Å"], "atoms": [["Ag", 0.3333, 0.6667, 0.0], ["Ag", 0.6667, 0.3333, 0.0], ["C", 0.0, 0.0, -3.8], ["C", 0.0, 0.0, 3.8], ["S", 0.0, 0.0, -1.952], ["S", 0.0, 0.0, 1.952], ["O", 0.0, 0.2743, -1.589], ["O", 0.2743, 0.0, -1.589], ["O", 0.7257, 0.7257, -1.589], ["O", 0.0, 0.7257, 1.589], ["O", 0.2743, 0.2743, 1.589], ["O", 0.7257, 0.0, 1.589], ["F", 0.0, 0.7571, -4.243], ["F", 0.2429, 0.2429, -4.243], ["F", 0.7571, 0.0, -4.243], ["F", 0.0, 0.2429, 4.243], ["F", 0.2429, 0.0, 4.243], ["F", 0.7571, 0.7571, 4.243]], "relaxed_in": "r²SCAN+rVV10"}, "bulk_crystal": {"cell": {"a": 5.147, "c": 32.538}, "sites": [["Ag", "6c", 0, 0, 0.1654], ["C", "6c", 0, 0, 0.3831], ["S", "6c", 0, 0, 0.4399], ["O", "18f", 0.0072, 0.2784, 0.451], ["F", "18f", 0.0277, 0.2562, 0.6304]], "relaxed_in": "r²SCAN+rVV10", "starting_structure": "a measured one from the Crystallography Open Database"}}, "values": {"exfoliation_energy_meV_per_Å2": 9.3, "exfoliation_energy_meV_per_atom": 12, "layer_band_gap_eV": 3.33, "layer_gap_is_direct": false, "layer_least_direct_gap_eV": 3.95, "layer_valence_top_at": "a point near K", "layer_conduction_bottom_at": "Γ", "layer_band_gap_hse06_eV": 4.72, "layer_ionisation_energy_eV": 6.86, "layer_electron_affinity_eV": 3.53, "layer_magnetic_order": "none", "layer_thickness_between_outermost_nuclei_Å": 8.49, "layer_strain_when_freed_percent": 0.2, "layer_spacing_in_the_crystal_Å": 10.85, "shortest_contact_between_layers_Å": 2.93}, "ground_state": {"method": "r²SCAN+rVV10", "program": "dft", "energy_above_hull_meV_per_atom": 127, "magnetic_order": "none"}, "notes_on_the_results": {"notes": ["Where the edges lie is less sure than the gap, since other valleys may come close.", "In HSE06, by the DFT code, at the same positions and without spin–orbit coupling, the layer's gap is 4.72 eV, indirect by 0.73 eV. The crystal's gap in HSE06 is 4.72 eV."]}, "run_times": {"this_property": ["r²SCAN+rVV10 single point, 6 runs (18 atoms): from 10 s (25 k-points, cell with vacuum) to 19 s (75 k-points) on 4 vCPUs, summing to 92 s.", "r²SCAN+rVV10 single point (18 atoms, 75 k-points): 8 s on 16 vCPUs (AMD EPYC).", "r²SCAN+rVV10 relaxation in a fixed cell, 3 runs (18 atoms, 25 k-points, cell with vacuum): from 8 s (6 steps) to 13 s (7 steps) on 16 vCPUs, summing to 31 s.", "r²SCAN+rVV10 single point with band energies, 3 runs (18 atoms, 25 k-points, cell with vacuum): from 7 s (bands at 15 k-points) to 9 s (bands at 21 k-points) on 16 vCPUs (AMD EPYC), summing to 25 s.", "HSE06 single point with band energies, 2 runs (18 atoms): 17 s (25 k-points, bands at 1 k-point) and 29 s (16 k-points, bands at 2 k-points, cell with vacuum) on 16 vCPUs (AMD EPYC).", "Together these used 35 vCPU-minutes."]}}